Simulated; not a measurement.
{"material": "amorphous SiO₂/largely crystalline HfO₂ with an oxide layer of 75% B and 25% Sm", "family": "dipole layers between amorphous silica and largely crystalline hafnia", "design": {"dopant": "Sm", "codopant": "B", "share": 75}, "added_cations_1e14_per_cm2": {"B": 5.44, "Sm": 1.81}, "method": "Learned potentials made this structure. NEP89 quenched the two films, and PET-MAD relaxed them, and then, with every mass set to 25 u, melted the middle of the stack at 5000 K, held it at 3200 K for 4.5 ps, cooled it to 1400 K in 9 ps and then to 100 K, and relaxed it. r²SCAN in our DFT code at 500 eV (PAW, Γ point, dipole correction) then relaxed it for up to 12 steps, towards 0.12 eV/Å. Atoms tagged 0 stayed where the potentials put them, and those tagged 2 moved as one body. The undoped stacks' and crystalline oxides' values were calculated beforehand in our DFT code, with the same PAW files. A threshold shift is the vacuum step of a blank, which is the same stack with a layer of HfO₂, less this stack's. The learned potential is poor for open 4f shells, so it melted Y in place of Sm, and only the DFT relaxation tells the two apart. There Sm is trivalent, with its 4f electrons held in the core, so their levels are left out of the gap.", "check_against_measurements": "This method missed its check: for six elements, differences between mean shifts were 0.32 V off, where 0.25 was allowed and predicting no change gives 0.44. That supports a large change's direction, and not its size. The other quantities are unchecked. No measured shift was compared for B. No measured shift was compared for Sm.", "limits": "There is no silicon channel, gate metal or fixed charge, and the layer was put at the interface by hand. The potentials have no explicit long-range electrostatics. PET-MAD's energies favour large dipoles more than r²SCAN's do, so it probably exaggerates differences between layers. The slab's free faces can set its gap. The melt's height is fixed by an assumed volume for each oxide, which the added thickness mostly repeats.", "note": "This is one small glass. Its step scatters from glass to glass by 0.6 to 1.2 V, depending on the layer, so only the mean of many is a prediction. A state's shares are as our DFT code divides it among the atoms, and another division would give other shares.", "caution": "Some of these results are doubtful; see the notes after them.", "zero_of_the_shifts": "The blank only adds HfO₂ to HfO₂, which should shift nothing, yet its vacuum step lies 0.26 ± 0.05 V from that of the stack with no layer, for an unknown cause. So the zero of these shifts is unsure by about that much, and those from the blank were mostly more negative than the measured ones. This layer's mean shift is negative from the blank and positive from the stack with no layer, so the calculation doesn't show which way it moves a threshold.", "threshold_shift_of_all_cells_V": {"mean": -0.208, "standard_error": 0.078, "cells": 127, "mean_from_the_stack_with_no_layer": 0.052}, "r2SCAN": {"vacuum_step_hafnia_less_silica_eV": -1.532, "slab_gap_eV": 4.041, "highest_filled_state_shares": {"O": 0.95, "Si": 0.0, "Hf": 0.05, "B": 0.0, "Sm": 0.0}, "lowest_empty_state_shares": {"O": 0.39, "Si": 0.0, "Hf": 0.61, "B": 0.0, "Sm": 0.0}, "threshold_shift_V": -0.364, "largest_force_left_eV_per_angstrom": 0.101, "dopants": {"B": {"effective_coordination_number": 3.1, "oxygen_bond_angstrom": 1.385, "share_of_its_oxygens_on_Si": 0.33, "share_of_its_oxygens_on_Hf": 0.61}, "Sm": {"effective_coordination_number": 5.25, "oxygen_bond_angstrom": 2.344, "share_of_its_oxygens_on_Si": 0.25, "share_of_its_oxygens_on_Hf": 0.58}}, "Si_O_Si_bridges": 43, "oxygens_on_one_Si": 10, "O_O_bonds": 0}, "structure_from_the_learned_potentials": {"cell_angstrom": [10.5, 10.5, 29.0], "elements": "O O O O Si Si O Si Si Si Si O O Si O O O O Si O O O Si O O O Si Si O Si Si Si Si O O O O Si O O O Si O Si O O O O Si O O O O O O Si Si O Si O O O O O Si O O O O Si O O Hf O O O O O O O O O O O O O O Hf O Hf O Hf O O Hf O O O O O Hf Hf O Hf O O O O O Hf O Hf Hf Hf O Hf O Hf O Hf O O O O O O Hf Hf Hf O Hf O O O Hf Hf Hf O O O O Hf Hf O O O O O B Sm O O B B B B O O O Sm B O O O", "tags": "11100110101111110100100100100100010101110111101110000011010011101010010111211112112221122211221212112121222222211222121212121112221211212112111211111111111111111111", "positions_angstrom": [[10.207, 2.915, 15.973], [1.055, 6.95, 10.12], [3.809, 3.596, 17.801], [1.158, 9.436, 7.36], [10.282, 9.322, 8.167], [6.79, 5.546, 12.379], [3.448, 0.041, 12.727], [3.871, 9.848, 6.675], [0.54, 4.36, 12.586], [7.702, 5.45, 6.626], [3.886, 0.196, 9.564], [6.929, 7.788, 18.854], [1.433, 4.61, 11.272], [0.426, 8.254, 10.858], [4.172, 6.712, 11.124], [8.073, 8.762, 16.002], [6.388, 6.367, 6.427], [0.248, 5.845, 13.26], [8.786, 3.986, 9.019], [4.925, 8.612, 6.505], [10.193, 4.714, 9.36], [4.45, 1.598, 8.996], [5.206, 7.167, 7.188], [9.584, 3.794, 12.295], [5.641, 7.363, 8.753], [8.546, 9.056, 5.587], [4.292, 6.996, 12.761], [4.771, 2.083, 7.483], [7.656, 3.997, 5.892], [1.105, 5.338, 9.855], [1.164, 9.407, 5.749], [3.706, 4.853, 8.083], [9.131, 0.048, 5.99], [4.821, 4.952, 9.269], [3.899, 6.18, 7.147], [8.142, 3.231, 10.289], [9.299, 10.493, 7.619], [8.201, 3.07, 11.907], [6.11, 0.249, 13.096], [8.053, 6.231, 13.1], [9.624, 7.906, 7.706], [9.486, 6.915, 13.11], [8.321, 9.624, 19.983], [7.597, 0.592, 13.725], [4.935, 10.078, 10.669], [0.422, 7.996, 5.341], [1.418, 9.091, 11.846], [6.656, 6.102, 10.868], [5.306, 6.331, 9.992], [3.931, 3.467, 7.251], [6.352, 2.299, 7.351], [4.395, 0.877, 6.44], [0.125, 0.099, 5.283], [2.744, 9.601, 5.49], [1.155, 1.315, 12.294], [2.094, 0.078, 11.825], [9.46, 7.758, 6.07], [9.679, 7.744, 11.749], [7.792, 2.586, 6.697], [8.871, 6.288, 5.85], [6.922, 3.945, 12.396], [8.188, 1.606, 12.56], [7.169, 6.6, 16.238], [8.246, 1.367, 5.708], [4.929, 9.973, 12.327], [8.867, 2.793, 7.908], [2.48, 0.449, 10.308], [2.251, 5.004, 8.782], [7.91, 5.144, 8.232], [3.605, 3.385, 16.209], [3.472, 9.816, 8.263], [10.433, 9.329, 9.759], [9.749, 0.597, 19.438], [5.534, 2.814, 19.733], [1.447, 9.494, 23.714], [0.736, 0.787, 17.873], [0.182, 6.401, 19.706], [10.296, 9.676, 15.595], [8.251, 5.723, 20.082], [6.69, 5.995, 23.717], [8.949, 4.026, 18.129], [7.732, 3.967, 14.988], [1.762, 7.743, 21.897], [9.505, 9.498, 23.664], [9.501, 6.003, 23.672], [9.138, 7.273, 17.489], [3.059, 2.38, 20.084], [5.542, 0.746, 23.286], [4.292, 4.253, 21.704], [8.134, 5.999, 22.195], [1.578, 4.33, 18.918], [5.065, 7.774, 19.575], [4.292, 0.746, 21.699], [7.018, 4.248, 21.901], [7.11, 4.093, 19.251], [7.017, 0.747, 21.901], [0.839, 5.086, 15.827], [4.248, 6.006, 23.662], [0.295, 2.347, 19.79], [7.565, 1.252, 15.2], [5.546, 4.247, 23.289], [1.647, 7.783, 19.471], [7.016, 7.748, 21.904], [8.297, 2.683, 16.456], [1.765, 0.746, 21.897], [9.544, 0.747, 21.711], [9.504, 2.497, 23.666], [6.691, 9.498, 23.717], [1.762, 4.25, 21.891], [2.88, 9.495, 22.181], [4.249, 9.498, 23.654], [1.363, 0.084, 16.118], [1.829, 2.415, 18.469], [0.299, 0.745, 23.292], [9.543, 4.25, 21.712], [5.542, 7.747, 23.29], [4.336, 8.168, 17.713], [0.3, 4.246, 23.293], [3.358, 0.934, 17.857], [0.297, 7.744, 23.295], [1.301, 3.325, 13.578], [1.446, 5.992, 23.715], [0.129, 9.09, 19.319], [1.447, 2.499, 23.708], [5.496, 5.937, 13.307], [8.519, 1.006, 17.915], [4.665, 1.011, 19.615], [2.882, 5.997, 22.184], [8.132, 9.497, 22.193], [4.249, 2.498, 23.653], [10.153, 4.374, 19.667], [6.691, 2.497, 23.713], [1.976, 3.064, 16.325], [2.979, 9.203, 20.061], [8.134, 2.497, 22.192], [8.959, 7.632, 19.456], [2.881, 2.499, 22.179], [5.584, 9.767, 19.683], [8.23, 2.663, 20.16], [9.544, 7.744, 21.711], [3.107, 6.273, 20.052], [3.895, 4.417, 19.602], [6.291, 4.968, 15.668], [4.291, 7.746, 21.701], [5.027, 8.444, 12.815], [6.586, 3.786, 17.267], [5.626, 0.918, 17.59], [2.993, 6.882, 13.669], [3.135, 8.288, 17.1], [7.086, 9.842, 17.897], [4.262, 1.913, 15.86], [9.746, 7.75, 14.472], [0.756, 3.769, 15.959], [4.449, 1.215, 17.016], [1.354, 1.942, 13.498], [9.127, 9.094, 14.964], [5.514, 5.565, 19.386], [2.064, 7.479, 17.491], [1.645, 1.189, 14.565], [1.4, 6.969, 15.151], [8.153, 7.468, 16.573], [2.789, 9.124, 16.052], [4.275, 4.549, 15.386], [8.549, 9.777, 13.852]]}, "structure_after_r2SCAN": {"cell_angstrom": [10.5, 10.5, 29.0], "elements": "O O O O Si Si O Si Si Si Si O O Si O O O O Si O O O Si O O O Si Si O Si Si Si Si O O O O Si O O O Si O Si O O O O Si O O O O O O Si Si O Si O O O O O Si O O O O Si O O Hf O O O O O O O O O O O O O O Hf O Hf O Hf O O Hf O O O O O Hf Hf O Hf O O O O O Hf O Hf Hf Hf O Hf O Hf O Hf O O O O O O Hf Hf Hf O Hf O O O Hf Hf Hf O O O O Hf Hf O O O O O B Sm O O B B B B O O O Sm B O O O", "tags": "11100110101111110100100100100100010101110111101110000011010011101010010111211112112221122211221212112121222222211222121212121112221211212112111211111111111111111111", "positions_angstrom": [[9.964, 3.214, 15.954], [1.036, 6.958, 10.118], [3.55, 3.84, 17.806], [1.158, 9.436, 7.36], [10.282, 9.322, 8.167], [6.73, 5.562, 12.37], [3.426, 0.02, 12.756], [3.871, 9.848, 6.675], [0.485, 4.418, 12.561], [7.702, 5.45, 6.626], [3.872, 0.203, 9.569], [6.698, 8.012, 18.884], [1.414, 4.613, 11.263], [0.397, 8.266, 10.846], [4.145, 6.752, 11.084], [8.004, 8.905, 15.858], [6.388, 6.367, 6.427], [0.194, 5.921, 13.175], [8.786, 3.986, 9.019], [4.925, 8.612, 6.505], [10.193, 4.712, 9.352], [4.45, 1.598, 8.996], [5.206, 7.167, 7.188], [9.519, 3.871, 12.27], [5.641, 7.363, 8.753], [8.546, 9.056, 5.587], [4.261, 7.057, 12.712], [4.771, 2.083, 7.483], [7.656, 3.997, 5.892], [1.1, 5.346, 9.848], [1.164, 9.407, 5.749], [3.706, 4.853, 8.083], [9.131, 0.048, 5.99], [4.818, 4.952, 9.27], [3.899, 6.18, 7.147], [8.114, 3.242, 10.269], [9.299, 10.493, 7.619], [8.148, 3.126, 11.882], [6.085, 0.283, 13.125], [7.989, 6.25, 13.078], [9.624, 7.906, 7.706], [9.409, 6.951, 13.03], [8.069, 9.878, 19.974], [7.556, 0.704, 13.74], [4.925, 10.116, 10.683], [0.422, 7.996, 5.341], [1.367, 9.096, 11.868], [6.628, 6.136, 10.867], [5.291, 6.341, 9.981], [3.931, 3.467, 7.251], [6.352, 2.299, 7.351], [4.395, 0.877, 6.44], [0.125, 0.099, 5.283], [2.744, 9.601, 5.49], [1.148, 1.317, 12.346], [2.073, 0.078, 11.852], [9.46, 7.758, 6.07], [9.594, 7.77, 11.664], [7.792, 2.586, 6.697], [8.871, 6.288, 5.85], [6.843, 3.968, 12.341], [8.133, 1.685, 12.556], [7.007, 6.804, 16.197], [8.246, 1.367, 5.708], [4.923, 10.001, 12.335], [8.867, 2.793, 7.908], [2.471, 0.441, 10.334], [2.251, 5.004, 8.782], [7.91, 5.144, 8.232], [3.354, 3.7, 16.21], [3.472, 9.816, 8.263], [10.445, 9.357, 9.751], [9.486, 0.838, 19.417], [5.27, 3.051, 19.719], [1.176, 9.756, 23.701], [0.468, 0.998, 17.843], [-0.067, 6.651, 19.718], [10.343, 9.614, 15.576], [7.994, 5.965, 20.07], [6.419, 6.258, 23.704], [8.693, 4.272, 18.101], [7.432, 4.127, 14.944], [1.491, 8.006, 21.884], [9.234, 9.761, 23.651], [9.23, 6.265, 23.658], [8.91, 7.518, 17.51], [2.781, 2.613, 20.051], [5.271, 1.008, 23.272], [4.021, 4.515, 21.691], [7.863, 6.261, 22.182], [1.301, 4.575, 18.887], [4.862, 8.015, 19.608], [4.021, 1.008, 21.686], [6.746, 4.51, 21.888], [6.837, 4.344, 19.221], [6.746, 1.009, 21.888], [0.606, 5.368, 15.806], [3.977, 6.268, 23.649], [0.02, 2.591, 19.758], [7.451, 1.374, 15.211], [5.275, 4.51, 23.276], [1.395, 8.04, 19.487], [6.745, 8.01, 21.89], [8.07, 2.928, 16.435], [1.494, 1.008, 21.884], [9.273, 1.01, 21.698], [9.233, 2.759, 23.653], [6.42, 9.76, 23.704], [1.491, 4.512, 21.878], [2.609, 9.757, 22.168], [3.978, 9.761, 23.641], [1.27, 0.198, 16.198], [1.544, 2.667, 18.431], [0.028, 1.008, 23.279], [9.272, 4.512, 21.699], [5.27, 8.009, 23.276], [4.237, 8.388, 17.714], [0.029, 4.508, 23.279], [3.072, 1.187, 17.747], [0.026, 8.007, 23.282], [1.218, 3.384, 13.571], [1.175, 6.254, 23.702], [-0.121, 9.339, 19.311], [1.176, 2.762, 23.695], [5.428, 5.959, 13.295], [8.263, 1.265, 17.902], [4.396, 1.251, 19.585], [2.611, 6.259, 22.17], [7.861, 9.76, 22.18], [3.978, 2.76, 23.64], [9.879, 4.619, 19.652], [6.42, 2.759, 23.7], [1.739, 3.354, 16.296], [2.712, 9.484, 20.044], [7.863, 2.759, 22.178], [8.714, 7.885, 19.463], [2.61, 2.761, 22.166], [5.327, 10.023, 19.678], [7.972, 2.945, 20.147], [9.273, 8.006, 21.698], [2.841, 6.521, 20.051], [3.619, 4.667, 19.596], [6.058, 5.21, 15.634], [4.02, 8.008, 21.688], [5.071, 8.461, 12.785], [6.341, 4.026, 17.243], [5.352, 1.198, 17.563], [2.946, 7.012, 13.581], [3.038, 8.515, 17.115], [6.828, 10.043, 17.733], [4.065, 2.264, 15.828], [9.622, 7.836, 14.356], [0.523, 4.057, 15.943], [4.197, 1.52, 16.962], [1.276, 2.0, 13.528], [9.106, 9.177, 14.889], [5.251, 5.797, 19.395], [1.925, 7.786, 17.537], [1.497, 1.304, 14.655], [1.32, 7.267, 15.092], [8.015, 7.655, 16.508], [2.759, 9.304, 16.014], [4.008, 4.914, 15.447], [8.625, 9.985, 13.832]]}, "notes_on_the_results": {"known_limit": "Where our DFT code holds a lanthanide's 4f shell in the core, it uses pslibrary's PAW files with an added f projector. That projector was set by agreement with VASP, so a repeat in VASP isn't wholly independent. "}, "run_times": ["melt and quench of 2 cells with the learned potential PET-MAD, 64 runs (164 atoms): 2,184 to 7,458 s each on 4 vCPUs (AMD EPYC, Intel Xeon).", "r²SCAN relaxation in our DFT code, 128 runs (164 atoms): 127 to 865 s each on 16 vCPUs (AMD EPYC, Intel Xeon).", "HSE06 single point in our DFT code, 4 runs (164 atoms): 640 to 742 s each on 16 vCPUs (AMD EPYC, Intel Xeon)."]}